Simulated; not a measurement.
{"formula": "CuRhSnS4", "space_group": "Imma", "property": "electric field gradients and quadrupole couplings", "method": {"name": "r²SCAN", "program": "dft", "known_error": "In our tests on 74 crystals, 83 quadrupole couplings of various elements lay typically 10% from the measured ones, and within 25% four times in five, though small ones can be far off."}, "notes": ["The gradients are for atoms at rest. Vzz is the tensor's principal value of largest size. A coupling is the size of eQVzz/h, for the isotope's tabulated quadrupole moment Q (Stone, IAEA, INDC(NDS)-0833, 2021). A site's number counts its element's sites in the structure's order.", "Spin–orbit coupling is left out, which can move the gradients at and beside Sn. In our tests it moved some heavy elements' by next to nothing, and Bi's in Bi₂Se₃ by over half.", "The remaining notes are on the crystal's structure and ground state.", "r²SCAN puts Cu's and Ag's filled d levels too high, so such a compound's gap is typically 0.6 to 1.1 eV too narrow, and can close."], "values": {"sites": {"Cu": {"Vzz_1e21_V_per_m2": 1.04, "asymmetry": 0.49, "Vzz_axis": "along a", "isotope": "63Cu", "quadrupole_coupling_size_MHz": 5.52, "highest_NQR_line_MHz": 2.87}, "Rh": {"Vzz_1e21_V_per_m2": 2.53, "asymmetry": 0.73}, "Sn": {"Vzz_1e21_V_per_m2": -4.94, "asymmetry": 0.44}, "S1": {"Vzz_1e21_V_per_m2": -1.77, "asymmetry": 0.36, "isotope": "33S", "quadrupole_coupling_size_MHz": 2.97, "highest_NQR_line_MHz": 1.52}, "S2": {"Vzz_1e21_V_per_m2": 2.44, "asymmetry": 0.06, "isotope": "33S", "quadrupole_coupling_size_MHz": 4.1, "highest_NQR_line_MHz": 2.05}}}, "structure": {"cell": {"a": 7.175, "b": 7.209, "c": 10.108}, "sites": [["Cu", "4e", 0, 0.25, 0.6304], ["Rh", "4c", 0.25, 0.25, 0.25], ["Sn", "4a", 0, 0, 0], ["S", "8h", 0, 0.0265, 0.2498], ["S", "8i", 0.2487, 0.25, 0.4864]], "relaxed_in": "r²SCAN", "starting_structure": "a calculated one from the Alexandria database"}, "ground_state": {"method": "r²SCAN", "program": "dft", "energy_above_hull_meV_per_atom": 0, "magnetic_order": "none"}, "notes_on_the_results": {"notes": ["By Löwdin's projections, Cu's d orbitals hold 9.76 electrons, and dxy + dx²−y² − (dxz + dyz)/2 − dz² is 0.00, with z along the axis of Vzz. These counts move charge from anions to cations, so they compare only between sites with like neighbours, and to about 0.03 electron. A positive imbalance makes Vzz more positive, but uneven p orbitals, which aren't counted, often outweigh it."]}, "run_times": {"this_property": ["r²SCAN single point with electric field gradients (14 atoms, 144 k-points): 15 s on 4 vCPUs (AMD EPYC).", "r²SCAN single point (14 atoms, 144 k-points): 25 s on 4 vCPUs (AMD EPYC).", "Together these used 2.7 vCPU-minutes."]}}